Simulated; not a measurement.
{"formula": "W3B", "space_group": "Cmcm", "property": "optical response and colour of a metal", "method": {"name": "r²SCAN", "program": "dft", "known_error": "In our tests on 21 metals, its reflectance near 633 nm missed the measured one by 4 percentage points in the median, but by 19 to 28 in copper, TiN and AuAl₂, and in an earlier test by 38 in VN."}, "notes": ["The spectrum is that of independent particles, without local fields or spin–orbit coupling. The free electrons' damping isn't calculated, but taken as 0.1 eV. The transitions between bands are smeared by 0.1 eV, and their lifetimes, which would smooth peaks and dips, are left out.", "A reflectance is a flat surface's at normal incidence, and the colour is that of its mirror reflection in daylight. They and ε are means over polarisations. The film is free-standing and has that mean ε, and the sunlight is AM1.5G. The sphere is far smaller than the wavelength, and a value for a range is a mean over photon energy.", "The lowest plasmon is taken as the first energy at which ε₁ rises through zero with an ε₂ under 2, or under 5 if that zero is sharp."], "structure": {"cell": {"a": 3.122, "b": 9.219, "c": 7.377}, "sites": [["W", "4c", 0, 0.0607, 0.25], ["W", "8f", 0, 0.356, 0.0573], ["B", "4c", 0, 0.7559, 0.25]], "relaxed_in": "r²SCAN", "starting_structure": "a calculated one from the Alexandria database"}, "values": {"unscreened_plasma_energy_of_free_electrons_eV": 4.28, "least_unscreened_plasma_energy_over_polarisations_eV": 3.81, "polarisation_of_plasmon_and_onset": "along c", "lowest_plasmon_eV": null, "interband_onset_eV": null, "reflectance_percent": {"450 nm": 53, "550 nm": 55, "633 nm": 57, "650 nm": 57}, "permittivity_at_633_nm": {"ε1": 4.7, "ε2": 28}, "interband_ε2": {"0.5 eV": 74, "0.75 eV": 59, "1 eV": 44, "1.25 eV": 35, "1.5 eV": 29, "2 eV": 27, "3 eV": 21, "5 eV": 16}, "colour_CIELAB": {"L*": 79, "a*": 0, "b*": 2, "C*": 2}, "sunlight_absorbed_by_an_opaque_piece_percent": 40, "daylight_through_a_10_nm_film_percent": 17, "width_of_hyperbolic_range_eV": 0.0, "absorption_of_a_small_sphere_in_water_um2_per_um3": {"400 to 700 nm": 10, "700 to 1350 nm": 4.1}, "mean_interband_ε2_from_800_to_2500_nm": 47}, "ground_state": {"method": "r²SCAN", "program": "dft", "energy_above_hull_meV_per_atom": 77, "magnetic_order": "none"}, "notes_on_the_results": {"notes": ["The free electrons' plasma energy is 4.28 eV (3.8 along a, 3.8 along b and 5.1 along c). The plasmon is given for light polarised along c, where the crystal conducts best. That polarisation's ε₁ first rises through zero at 1.54 eV, but with an ε₂ of 26 that is too damped to count as a plasmon. That polarisation has no plasmon up to 24 eV.", "For light polarised along c, the ε₂ of the transitions between bands is already over 1 at 0.3 eV, the lowest energy that is looked at, so no onset is given.", "At 633 nm, by axis, ε is −2.2 + 30i along a, 13 + 29i along b and 3.4 + 25i along c. Depending on the polarisation, it reflects 61% along a, 55% along b and 55% along c, a contrast of 6 points.", "The absorption of a small sphere of it in water has no strong, clear peak between 0.5 and 5 eV, but rises to 33 μm² per μm³ by 5 eV. The sphere's plasmon needs ε₁ near −3.5 and a small ε₂.", "From 4.53 eV to 5.13 eV, ε₁ is negative for one polarisation and positive for another, and that is the widest of several such stretches. But to count as hyperbolic it has to be larger in size than ε₂ in both, and no such range is 0.05 eV wide. Within that stretch it comes nearest at 4.96 eV, where ε is 1.7 + 17i along a, 0.44 + 15i along b and −1.9 + 15i along c."]}, "run_times": {"this_property": ["r²SCAN single point with independent-particle optics (8 atoms, 576 k-points, 64 empty bands): 14 min on 4 vCPUs (AMD EPYC)."]}}